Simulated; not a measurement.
{"formula": "La2(CN2)NCl", "space_group": "Cmmm", "property": "band gap under pressure", "method": {"name": "r²SCAN, from cells of slightly less and more volume with the shape and atoms relaxed, at 0 K", "program": "dft", "known_error": "In our tests of r²SCAN on nine mostly stiff crystals without moments, the gap's dE/d ln V was on average 1.0 eV from the measured one and its dE/dP 7 meV per GPa, though a soft crystal's error per GPa can be many times that."}, "notes": ["The remaining notes are on the crystal's structure and ground state.", "The gap in r²SCAN is typically 20 to 30% too narrow, by our tests."], "caution": "Some of these results are doubtful; see the notes after them.", "values": {"gap_slope_with_pressure_meV_per_GPa": 1.8, "gap_slope_with_log_volume_eV": -0.14, "least_direct_gap_slope_with_log_volume_eV": -0.82, "hydrostatic_bulk_modulus_GPa": 77.3}, "structure": {"cell": {"a": 9.632, "b": 13.447, "c": 3.945}, "sites": [["La", "4g", 0.2116, 0, 0], ["La", "4j", 0, 0.3619, 0.5], ["C", "4e", 0.25, 0.25, 0], ["N", "4h", 0.3441, 0, 0.5], ["N", "8p", 0.1729, 0.3225, 0], ["Cl", "4j", 0, 0.1227, 0.5]], "relaxed_in": "r²SCAN", "starting_structure": "a measured one from the Crystallography Open Database"}, "ground_state": {"method": "r²SCAN", "program": "dft", "energy_above_hull_meV_per_atom": 0, "band_gap_eV": 2.11, "magnetic_order": "none"}, "notes_on_the_results": {"notes": ["With 2% less and more volume (steps of 0.02 in ln V), and the shape and atoms relaxed, the pressure changes by +1.61 and −1.48 GPa, which is a bulk modulus of 77.3 GPa. Each 1% of volume changes a by 0.42%, b by 0.24% and c by 0.33%.", "The r²SCAN gap changes by 0 meV when squeezed and by −6 meV when stretched, so dE/d ln V is −0.14 eV and dE/dP is 1.8 meV per GPa. The two sides differ, so that slope is rough.", "The least direct gap changes by +16 meV when squeezed and by −17 meV when stretched, so its dE/d ln V is −0.82 eV and its dE/dP is 10.7 meV per GPa.", "A slope of under 1 eV in the volume is within the method's error, so even its sign is unsure."]}, "run_times": {"this_property": ["r²SCAN relaxation in a fixed cell, 6 runs (14 atoms, 150 k-points): from 10 s (3 steps) to 24 s (5 steps) on 16 vCPUs (AMD EPYC), summing to 95 s.", "r²SCAN single point with band energies, 3 runs (14 atoms, 40 k-points, bands at 45 k-points): 18 s each on 4 vCPUs (AMD EPYC), summing to 54 s.", "Together these used 29 vCPU-minutes."]}}